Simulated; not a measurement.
{"material": "amorphous Si₉Ge₇Te₆₂Se₂₂", "nominal_atomic_percent": {"Ge": 7.0, "Se": 22.0, "Si": 9.0, "Te": 62.0}, "how_its_cells_were_made": "A learned potential (a NEP) cooled 6 melts of about 100 atoms (starting temperature 1200 K) at 0.7 K/ps, under 0.3 GPa, and another, PET-MAD, annealed them. VASP, in r²SCAN+rVV10 without spin, then relaxed each glass's atoms and volume at 0 K. The melts were cooled under a load, which was chosen to bring six trial glasses near their measured densities. So fast a quench leaves more disorder than a real glass has, and the composition may really crystallise or unmix.", "cell": "Number 1 of 6. One cell's values scatter about the glass's.", "atoms_in_the_cell": {"Ge": 7, "Se": 22, "Si": 9, "Te": 62}, "structure": {"method": "A learned potential's quench, last relaxed in r²SCAN+rVV10 by our DFT code.", "cubic_cell_side_angstrom": 15.023, "positions_angstrom": {"Ge": [[8.81, 0.29, 5.06], [6.3, 8.23, 12.01], [10.98, 6.63, 12.22], [2.02, 7.93, 1.01], [13.1, 3.73, 2.83], [1.97, 14.13, 8.32], [8.9, 10.63, 6.51]], "Se": [[11.86, 2.72, 1.09], [3.14, 11.4, 4.39], [10.89, 5.84, 14.46], [0.85, 12.27, 7.25], [6.17, 9.76, 1.37], [0.42, 0.02, 9.9], [11.17, 8.97, 12.78], [7.44, 7.27, 13.91], [13.32, 2.29, 4.74], [11.93, 5.77, 3.1], [7.59, 10.28, 4.54], [8.14, 8.61, 10.5], [14.7, 11.19, 3.89], [9.38, 2.1, 3.6], [4.86, 7.78, 4.1], [13.48, 2.9, 8.47], [9.74, 9.02, 1.31], [14.57, 5.55, 5.88], [11.23, 5.09, 6.64], [8.34, 11.03, 13.61], [8.67, 13.26, 4.01], [2.56, 10.25, 1.16]], "Si": [[12.52, 6.38, 5.23], [13.16, 3.82, 6.45], [1.62, 10.14, 3.25], [6.91, 8.15, 5.04], [1.21, 12.5, 5.01], [5.66, 7.58, 1.95], [7.87, 9.25, 14.98], [10.77, 1.0, 2.13], [11.21, 8.08, 14.87]], "Te": [[8.99, 2.36, 13.98], [9.2, 2.67, 7.85], [7.59, 5.94, 1.79], [9.0, 6.21, 10.57], [12.39, 14.33, 3.07], [1.09, 14.8, 4.03], [1.43, 13.61, 1.38], [2.44, 4.07, 12.9], [7.5, 11.84, 8.37], [3.99, 13.26, 9.76], [10.89, 2.78, 11.89], [4.89, 6.43, 10.71], [13.44, 0.29, 8.33], [14.38, 4.94, 13.62], [3.3, 5.94, 6.67], [10.5, 11.64, 10.18], [8.56, 6.38, 4.36], [4.3, 0.31, 0.69], [10.2, 0.03, 7.26], [6.93, 7.68, 7.49], [2.39, 6.87, 11.78], [13.23, 5.96, 10.98], [2.51, 1.05, 6.66], [5.02, 3.78, 3.52], [6.81, 3.71, 5.54], [5.03, 3.06, 12.57], [7.83, 2.41, 10.26], [4.7, 14.87, 4.57], [2.22, 2.44, 1.53], [11.02, 12.27, 1.83], [2.55, 4.07, 4.77], [9.72, 14.91, 0.09], [2.05, 12.47, 13.37], [7.49, 14.76, 10.74], [4.5, 10.02, 12.59], [10.11, 14.03, 11.49], [6.1, 12.24, 13.17], [0.4, 8.32, 8.33], [6.29, 14.16, 2.35], [10.85, 12.33, 5.87], [5.87, 2.6, 0.13], [4.5, 9.05, 8.53], [4.01, 6.38, 0.44], [1.17, 7.68, 3.46], [14.72, 12.03, 12.05], [12.92, 11.57, 14.97], [13.6, 2.48, 12.5], [0.33, 0.73, 0.09], [12.46, 11.9, 8.26], [3.22, 14.64, 12.08], [13.31, 8.63, 1.17], [2.03, 9.64, 10.15], [0.13, 8.03, 14.19], [5.05, 11.47, 7.15], [13.13, 13.95, 13.35], [2.43, 4.5, 8.89], [3.99, 2.3, 8.74], [0.26, 4.53, 1.58], [12.32, 8.83, 5.52], [13.22, 8.6, 9.88], [9.97, 8.35, 7.17], [6.56, 0.93, 6.34]]}}, "density": {"method": "The volume that VASP's r²SCAN+rVV10 gave after the learned potential's quench.", "known_error": "It was about 4% under the measured density in 32 chalcogenide glasses and films.", "g_per_cm3": 5.1}, "thermal_conductivity": {"method": "Calculated by the harmonic theory of Allen and Feldman, in r²SCAN+rVV10 without spin, by our plane-wave PAW DFT code. That relaxed the cell's atoms again at its volume, to 0.003 eV/Å, and found its force constants by perturbation theory, at 300 eV and Γ. They were interpolated to 4×4×4 wavevectors, with the long-ranged forces of the Born charges. A mode's diffusivity sums its couplings to the others by the heat flux, and we gave that sum's delta function a Gaussian's standard deviation of 0.3 meV, which is four spacings of the lower half of the modes. The modes have Bose–Einstein statistics, and the structure is frozen at every temperature. Anharmonicity, the long free paths of sound waves, any electrons' heat and a film's interfaces are left out.", "known_error": "It usually reads low, and it failed its check on changes. For about 35 chalcogenide glasses and films at room temperature, it gave a median of about 0.75 of the measured value, and 0.6 to 1.15 for eight in ten. Most bulk selenides read about 0.7, as did Ge₂Sb₂Te₅, the best-measured film, while one laboratory's films and two Te-rich glasses mostly read high. It followed the changes among bulk Ge–Ga–Se glasses, but among like tellurides it did worse than assuming none. Other temperatures are unchecked, and many such glasses soften or crystallise below 600 K.", "at_300_k_w_per_m_k": 0.128, "along_x_y_and_z_at_300_k_w_per_m_k": [0.14, 0.115, 0.13], "by_temperature_w_per_m_k": {"100 K": 0.121, "150 K": 0.125, "200 K": 0.127, "250 K": 0.128, "300 K": 0.128, "400 K": 0.129, "500 K": 0.129, "600 K": 0.129}}, "dielectric_response": {"method": "Perturbation theory in r²SCAN+rVV10 by our DFT code, on one shifted k-point, with the ions' part from the harmonic modes at Γ. One soft mode can dominate that part in a cell.", "known_error": "These weren't checked against measurements, and defect levels in a quenched cell's gap can inflate them. In 99 chalcogenide cells the electronic constant was a median 6% above that of a method in VASP, and the static one 9%. In this cell, the program warned that the k-points may be too few for this response.", "electronic_dielectric_constant": 13.1, "static_dielectric_constant": 27.2, "mean_born_charges_e": {"Ge": 2.35, "Se": -1.51, "Si": 2.42, "Te": -0.08}}, "run_times": ["r²SCAN+rVV10 relaxation, perturbation theory with a field and Allen–Feldman sums in our DFT code (100 atoms): 2,907 s on 16 vCPUs (AMD EPYC)."]}